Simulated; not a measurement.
{"formula": "Zn2SiO4", "space_group": "Pnma", "property": "dielectric response", "method": {"name": "r²SCAN perturbation theory, at 0 K", "program": "dft", "known_error": "In our tests against measurements, in r²SCAN, electronic permittivities of main-group and closed-shell compounds were typically 4% too high (65 crystals), and static ones under 20 were 4% off (85, mostly measured at room temperature)."}, "notes": ["The indices and the reflectance, at normal incidence, hold well below the gap and above the vibrations, and the polarisability is by Clausius and Mossotti's relation. A single permittivity is a mean over directions, and the single index and the reflectance follow from the mean electronic permittivity. The principal indices are listed lowest first, and the birefringence is their spread.", "Tensors have x along a and y in the plane of a and b, and a Born tensor is that of the atom at its site's listed position, with a row for each direction of the field. An element's sites are numbered in the structure's order.", "The listed frequencies are harmonic, at Γ and transverse, with each degenerate set given once. Stability away from Γ wasn't calculated.", "The remaining notes are on the crystal's structure and ground state.", "The measured crystal that matches it was made under high pressure, and may be only metastable at normal pressure.", "A real form can lie above another if it is made at high pressure or temperature. DFT can also misrank two forms, as r²SCAN puts rutile above anatase, and hcp Co above bcc.", "The gap in r²SCAN is typically 20 to 30% too narrow, by our tests."], "caution": "The crystal's structure or ground state is in some doubt; see the notes after the results.", "structure": {"cell": {"a": 10.277, "b": 6.659, "c": 5.064}, "sites": [["Zn", "8d", 0.156, 0.0004, 0.1757], ["Si", "4c", 0.4079, 0.25, 0.1768], ["O", "4c", 0.0607, 0.25, 0.2384], ["O", "4c", 0.3877, 0.25, 0.8568], ["O", "8d", 0.1628, 0.5498, 0.7951]], "relaxed_in": "r²SCAN", "starting_structure": "a measured one from the Crystallography Open Database"}, "values": {"static_permittivity": 6.45, "electronic_permittivity": 3.0, "ionic_permittivity": 3.45, "refractive_index": 1.73, "principal_refractive_indices": [1.722, 1.737, 1.738], "birefringence": 0.016, "reflectance_below_the_gap": 0.072, "electronic_polarisability_Å3_per_formula_unit": 8.28, "static_permittivity_tensor": [[6.76, 0, 0], [0, 6.17, 0], [0, 0, 6.44]], "electronic_permittivity_tensor": [[2.97, 0, 0], [0, 3.02, 0], [0, 0, 3.02]], "born_charges_e": [{"site": "Zn", "mean": 2.1, "tensor": [[1.99, -0.13, 0.01], [0.04, 2.19, 0.09], [0.06, -0.05, 2.12]]}, {"site": "Si", "mean": 3.03, "tensor": [[3.24, 0, 0.09], [0, 2.75, 0], [-0.11, 0, 3.09]]}, {"site": "O1", "mean": -1.83, "tensor": [[-2.47, 0, 0.32], [0, -1.87, 0], [0.24, 0, -1.14]]}, {"site": "O2", "mean": -1.82, "tensor": [[-1.14, 0, -0.26], [0, -1.89, 0], [-0.15, 0, -2.42]]}, {"site": "O3", "mean": -1.79, "tensor": [[-1.8, 0.4, 0.02], [0.48, -1.68, 0.38], [-0.04, 0.37, -1.89]]}], "infrared_active_frequencies_cm-1": [106, 132, 153, 169, 204, 217, 221, 232, 248, 250, 265, 345, 354, 366, 383, 389, 466, 466, 501, 547, 564, 571, 584, 857, 858, 895, 904, 912, 943, 1026], "permittivity_that_each_adds": [0.14, 0.04, 0.05, 0.29, 0.15, 0.15, 0.11, 0.03, 0.23, 0.38, 0.15, 0.27, 0.09, 0.12, 0.16, 0.01, 0.04, 0.03, 0.0, 0.01, 0.13, 0.1, 0.24, 0.0, 0.0, 0.19, 0.14, 0.06, 0.12, 0.0], "other_optical_frequencies_cm-1": [68, 75, 82, 92, 109, 110, 128, 128, 129, 138, 158, 158, 167, 173, 178, 178, 187, 209, 229, 233, 252, 269, 350, 358, 367, 378, 380, 380, 383, 438, 454, 464, 469, 477, 545, 553, 561, 570, 584, 603, 628, 629, 862, 862, 888, 906, 917, 925, 932, 940, 947], "highest_polar_longitudinal_frequency_cm-1": 1031}, "measured": ["Measured on Zn2SiO4 (willemite, R-3): refractive index 1.691 (at 589 nm).", "Measured on Zn2SiO4 (willemite): refractive index 1.691 (natural mineral).", "Measured on Zn2SiO4 (willemite, R-3): size of the birefringence 0.03 (at 589 nm).", "Measured on Zn2SiO4 (phase not stated): size of the birefringence 0.009 (at 589 nm, biaxial form).", "Measured on Zn2SiO4 (β): size of the birefringence 0.009 (at 589 nm).", "Measured on Zn2SiO4 (willemite): static permittivity 6.6 (ceramic, millimeter-wave frequency).", "Measured on Zn2SiO4 (willemite, R-3): static permittivity 6.6 (ceramic, microwave frequency).", "Measured on Zn2SiO4 (willemite, R-3): static permittivity 6.6 (ceramic, at microwave frequency)."], "ground_state": {"method": "r²SCAN", "program": "dft", "energy_above_hull_meV_per_atom": 14, "magnetic_order": "none"}, "notes_on_the_results": {"notes": ["Of the 3.45 that the ions add to the mean permittivity, 0.38 comes from the vibration at 250 cm⁻¹ (kinetic energy 47% Zn and 47% O) and 0.29 from that at 169 cm⁻¹ (58% Zn and 39% O). The lowest vibration that adds 0.1 or more is at 106 cm⁻¹ (47% Zn, 36% O and 16% Si), and adds 0.14. The polar vibrations' mean frequency, weighted by what each adds and taken over inverse squares, is 247 cm⁻¹.", "The lowest optical vibration's kinetic energy is 68% Zn and 24% O, and the highest one's 58% O and 42% Si.", "The structure's symmetry forbids piezoelectricity.", "The remaining notes are on the crystal's structure and ground state.", "The crystal lies 14 meV per atom above another structure of this formula, a measured one (COD 9007627) in space group R-3."]}, "run_times": {"this_property": ["r²SCAN DFPT Γ-point phonons, permittivity and Born charges with their ground state (28 atoms, 36 k-points, 144-point k-mesh for the field's response in a reduced basis): 1.9 min on one H100 GPU."]}}